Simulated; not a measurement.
{"material": "amorphous SiO₂/largely crystalline HfO₂ with an oxide layer of Bi", "family": "dipole layers between amorphous silica and largely crystalline hafnia", "design": {"dopant": "Bi", "codopant": null, "share": 50}, "added_cations_1e14_per_cm2": {"Bi": 7.26}, "method": "Learned potentials made this structure. NEP89 quenched the two films, and PET-MAD relaxed them, and then, with every mass set to 25 u, melted the middle of the stack at 5000 K, held it at 3200 K for 4.5 ps, cooled it to 1400 K in 9 ps and then to 100 K, and relaxed it. r²SCAN at 500 eV (PAW, Γ point, dipole correction) then relaxed it for up to 12 steps, towards 0.12 eV/Å. Atoms tagged 0 stayed where the potentials put them, and those tagged 2 moved as one body. The undoped stacks' and crystalline oxides' values were calculated beforehand in the DFT code, with the same PAW files. A threshold shift is the vacuum step of a blank, which is the same stack with a layer of HfO₂, less this stack's.", "check_against_measurements": "This method missed its check: for six elements, differences between mean shifts were 0.32 V off, where 0.25 was allowed and predicting no change gives 0.44. That supports a large change's direction, and not its size. The other quantities are unchecked. No measured shift was compared for Bi.", "limits": "There is no silicon channel, gate metal or fixed charge, and the layer was put at the interface by hand. The potentials have no explicit long-range electrostatics. PET-MAD's energies favour large dipoles more than r²SCAN's do, so it probably exaggerates differences between layers. The slab's free faces can set its gap. The melt's height is fixed by an assumed volume for each oxide, which the added thickness mostly repeats.", "note": "This is one small glass. Its step scatters from glass to glass by 0.6 to 1.2 V, depending on the layer, so only the mean of many is a prediction. A state's shares are as the DFT code divides it among the atoms, and another division would give other shares.", "zero_of_the_shifts": "The blank only adds HfO₂ to HfO₂, which should shift nothing, yet its vacuum step lies 0.26 ± 0.05 V from that of the stack with no layer, for an unknown cause. So the zero of these shifts is unsure by about that much, and those from the blank were mostly more negative than the measured ones.", "threshold_shift_of_all_cells_V": {"mean": -0.673, "standard_error": 0.064, "cells": 128, "mean_from_the_stack_with_no_layer": -0.408}, "r2SCAN": {"vacuum_step_hafnia_less_silica_eV": -0.87, "slab_gap_eV": 3.436, "highest_filled_state_shares": {"O": 0.95, "Si": 0.0, "Hf": 0.05, "Bi": 0.0}, "lowest_empty_state_shares": {"O": 0.45, "Si": 0.0, "Hf": 0.1, "Bi": 0.45}, "threshold_shift_V": -0.775, "largest_force_left_eV_per_angstrom": 0.11, "dopants": {"Bi": {"effective_coordination_number": 3.73, "oxygen_bond_angstrom": 2.201, "share_of_its_oxygens_on_Si": 0.35, "share_of_its_oxygens_on_Hf": 0.73}}, "Si_O_Si_bridges": 41, "oxygens_on_one_Si": 14, "O_O_bonds": 0}, "structure_from_the_learned_potentials": {"cell_angstrom": [10.5, 10.5, 30.0], "elements": "O O O O O O Si Si Si O O O Si O Si Si Si Si O O O O O Si O O O Si O O Si O O O Si O O O Si O O Si O O O O O Si Si O Si O O O O O Si O O Si O Si O Si Si Si O O Si O O O O Hf Hf O Hf Hf O O Hf O O O Hf O O O O O O O Hf O Hf O O O O O Hf Hf O O O Hf Hf Hf O Hf O Hf O O O Hf O Hf O O O O O Hf O O O O O Hf O O Hf O Hf O O O Hf O O Hf Hf O Bi O O O O Bi O O O O Bi Bi Bi O Bi O O Bi Bi O", "tags": "11001100000011010001100001110101101101101100000100001011100001010101011112222112122221212122212121222122211211112112121221211112221211111111221211111111111111111111", "positions_angstrom": [[10.238, 3.707, 10.107], [0.848, 5.491, 12.122], [2.245, 6.961, 6.157], [9.739, 0.756, 5.371], [0.09, 1.218, 10.866], [6.606, 10.172, 10.609], [4.377, 3.445, 6.939], [8.325, 4.834, 6.719], [2.793, 5.748, 7.086], [3.972, 4.904, 6.307], [1.731, 2.239, 9.009], [9.006, 8.667, 5.699], [2.744, 7.12, 15.498], [1.21, 7.052, 15.968], [6.05, 4.673, 8.947], [6.565, 0.328, 12.114], [5.438, 9.182, 6.775], [8.047, 7.608, 6.496], [8.058, 1.578, 7.142], [1.756, 3.039, 11.622], [3.664, 7.189, 11.228], [2.16, 9.079, 7.908], [0.265, 2.458, 6.947], [9.608, 6.411, 8.73], [4.755, 3.789, 8.499], [6.642, 3.8, 10.222], [3.252, 5.036, 12.904], [0.861, 10.385, 11.37], [3.973, 8.956, 6.1], [5.924, 4.094, 12.773], [6.451, 1.424, 7.019], [6.983, 1.882, 11.972], [6.724, 5.343, 15.323], [10.213, 9.863, 7.578], [2.137, 4.593, 11.743], [3.414, 8.464, 16.096], [1.187, 9.284, 5.5], [5.448, 5.992, 9.704], [3.862, 0.864, 11.501], [9.506, 5.06, 7.832], [9.171, 6.264, 10.267], [7.162, 6.782, 15.99], [5.422, 9.258, 8.418], [1.712, 4.614, 7.558], [3.032, 2.526, 6.825], [6.487, 8.022, 6.369], [5.645, 2.652, 6.307], [3.834, 6.196, 9.892], [9.346, 2.083, 6.281], [3.34, 6.514, 8.398], [2.411, 8.58, 6.372], [6.914, 4.845, 7.566], [4.957, 0.217, 12.562], [8.411, 7.38, 8.105], [0.8, 9.396, 10.079], [7.44, 9.996, 13.15], [0.811, 2.555, 10.34], [0.404, 7.352, 8.501], [8.251, 6.157, 5.782], [1.647, 2.975, 7.58], [6.047, 0.08, 6.216], [3.677, 6.666, 12.776], [5.942, 1.275, 8.552], [5.956, 3.078, 11.542], [10.173, 9.781, 5.957], [5.54, 10.478, 9.415], [8.738, 3.546, 5.798], [4.087, 0.2, 10.054], [0.667, 8.96, 8.522], [4.452, 2.411, 11.37], [0.12, 9.761, 12.632], [2.364, 0.402, 11.87], [5.263, 4.09, 17.636], [2.095, 4.452, 23.097], [9.092, 4.446, 23.103], [0.343, 0.311, 22.805], [0.348, 7.036, 24.198], [1.649, 5.664, 19.53], [5.285, 6.748, 19.826], [7.346, 5.561, 22.818], [10.107, 7.996, 17.242], [7.346, 0.312, 22.812], [5.598, 5.892, 24.629], [0.328, 3.032, 22.614], [3.844, 1.783, 24.198], [8.828, 6.895, 13.094], [2.093, 0.643, 24.615], [0.535, 3.906, 18.926], [5.592, 3.08, 24.582], [3.392, 9.729, 19.769], [2.103, 8.336, 24.561], [3.862, 8.285, 22.61], [0.34, 1.784, 24.197], [3.254, 0.633, 16.576], [3.853, 7.038, 24.197], [8.912, 1.699, 20.188], [9.099, 8.333, 24.575], [8.764, 8.851, 18.446], [2.099, 5.896, 24.621], [2.087, 3.082, 24.564], [5.599, 9.697, 23.093], [0.143, 2.813, 20.551], [9.095, 0.638, 24.623], [3.848, 0.312, 22.803], [5.603, 8.334, 24.573], [7.34, 2.995, 20.374], [4.709, 6.013, 18.064], [5.598, 4.447, 23.106], [3.319, 4.703, 18.981], [5.234, 0.426, 19.517], [2.03, 4.022, 21.009], [5.116, 4.683, 14.473], [5.59, 0.637, 24.621], [9.014, 4.122, 21.006], [7.809, 3.968, 18.497], [7.342, 1.784, 24.205], [0.898, 9.389, 18.091], [9.094, 9.697, 23.096], [0.902, 1.078, 19.977], [9.101, 5.89, 24.627], [3.852, 3.033, 22.617], [6.892, 8.037, 14.972], [3.85, 5.56, 22.813], [3.856, 7.892, 20.506], [5.115, 9.792, 17.779], [6.628, 1.673, 18.667], [8.446, 3.076, 15.986], [9.086, 3.081, 24.581], [7.34, 3.03, 22.62], [2.097, 9.701, 23.09], [0.119, 6.477, 18.506], [0.345, 5.558, 22.812], [4.0, 3.297, 20.507], [5.798, 9.35, 20.775], [9.84, 0.069, 19.244], [5.519, 1.805, 20.924], [8.996, 9.566, 20.923], [3.077, 7.332, 18.501], [6.749, 2.809, 17.009], [6.216, 7.014, 17.261], [0.342, 8.283, 22.612], [7.351, 7.037, 24.204], [2.862, 9.453, 17.812], [7.352, 8.282, 22.615], [0.068, 7.99, 13.804], [3.796, 1.925, 18.992], [9.513, 0.93, 17.487], [5.658, 4.301, 20.91], [2.706, 7.42, 13.831], [7.013, 7.854, 12.831], [4.96, 2.91, 15.462], [2.234, 6.865, 20.953], [6.894, 0.904, 16.039], [8.708, 6.613, 16.462], [8.987, 0.85, 15.516], [3.337, 2.756, 17.054], [9.364, 4.829, 11.699], [2.909, 4.95, 10.36], [7.625, 8.072, 20.325], [9.78, 9.073, 15.484], [3.71, 5.815, 15.828], [5.241, 10.065, 15.693], [9.536, 4.529, 17.39], [5.116, 6.608, 13.455]]}, "structure_after_r2SCAN": {"cell_angstrom": [10.5, 10.5, 30.0], "elements": "O O O O O O Si Si Si O O O Si O Si Si Si Si O O O O O Si O O O Si O O Si O O O Si O O O Si O O Si O O O O O Si Si O Si O O O O O Si O O Si O Si O Si Si Si O O Si O O O O Hf Hf O Hf Hf O O Hf O O O Hf O O O O O O O Hf O Hf O O O O O Hf Hf O O O Hf Hf Hf O Hf O Hf O O O Hf O Hf O O O O O Hf O O O O O Hf O O Hf O Hf O O O Hf O O Hf Hf O Bi O O O O Bi O O O O Bi Bi Bi O Bi O O Bi Bi O", "tags": "11001100000011010001100001110101101101101100000100001011100001010101011112222112122221212122212121222122211211112112121221211112221211111111221211111111111111111111", "positions_angstrom": [[10.344, 3.772, 10.146], [0.977, 5.498, 12.187], [2.245, 6.961, 6.157], [9.739, 0.756, 5.371], [0.153, 1.27, 10.931], [6.644, 10.142, 10.573], [4.377, 3.445, 6.939], [8.325, 4.834, 6.719], [2.793, 5.748, 7.086], [3.972, 4.904, 6.307], [1.731, 2.239, 9.009], [9.006, 8.667, 5.699], [3.142, 7.208, 15.439], [1.623, 7.106, 15.936], [6.05, 4.673, 8.947], [6.64, 0.332, 12.062], [5.438, 9.182, 6.775], [8.047, 7.608, 6.496], [8.058, 1.578, 7.142], [1.863, 3.064, 11.642], [3.761, 7.223, 11.185], [2.16, 9.079, 7.908], [0.265, 2.458, 6.947], [9.608, 6.411, 8.73], [4.755, 3.789, 8.499], [6.688, 3.794, 10.17], [3.431, 5.071, 12.872], [0.92, 10.413, 11.366], [3.973, 8.956, 6.1], [6.11, 4.11, 12.711], [6.451, 1.424, 7.019], [7.074, 1.872, 11.878], [7.144, 5.392, 15.166], [10.213, 9.863, 7.578], [2.265, 4.618, 11.769], [3.848, 8.548, 15.994], [1.187, 9.284, 5.5], [5.486, 6.009, 9.675], [3.926, 0.887, 11.516], [9.506, 5.06, 7.832], [9.206, 6.271, 10.276], [7.6, 6.822, 15.849], [5.422, 9.258, 8.418], [1.712, 4.614, 7.558], [3.032, 2.526, 6.825], [6.487, 8.022, 6.369], [5.645, 2.652, 6.307], [3.878, 6.216, 9.873], [9.346, 2.083, 6.281], [3.34, 6.514, 8.398], [2.411, 8.58, 6.372], [6.914, 4.845, 7.566], [5.044, 0.238, 12.549], [8.411, 7.38, 8.105], [0.816, 9.448, 10.057], [7.555, 10.035, 13.084], [0.883, 2.594, 10.376], [0.404, 7.352, 8.501], [8.251, 6.157, 5.782], [1.647, 2.975, 7.58], [6.047, 0.08, 6.216], [3.923, 6.673, 12.713], [5.942, 1.275, 8.552], [6.046, 3.077, 11.504], [10.173, 9.781, 5.957], [5.556, 10.475, 9.412], [8.738, 3.546, 5.798], [4.118, 0.214, 10.068], [0.667, 8.96, 8.522], [4.527, 2.431, 11.379], [0.193, 9.734, 12.605], [2.425, 0.422, 11.881], [5.745, 4.189, 17.495], [2.607, 4.57, 22.942], [9.604, 4.564, 22.948], [0.855, 0.429, 22.65], [0.86, 7.154, 24.043], [2.124, 5.777, 19.398], [5.76, 6.85, 19.708], [7.858, 5.679, 22.663], [10.526, 8.069, 17.161], [7.858, 0.43, 22.657], [6.109, 6.01, 24.474], [0.839, 3.15, 22.459], [4.356, 1.901, 24.043], [9.105, 6.908, 13.056], [2.605, 0.761, 24.46], [1.054, 3.973, 18.745], [6.104, 3.198, 24.427], [3.865, 9.835, 19.648], [2.615, 8.454, 24.406], [4.374, 8.403, 22.454], [0.851, 1.902, 24.042], [3.667, 0.715, 16.495], [4.365, 7.156, 24.042], [9.408, 1.808, 20.02], [9.611, 8.451, 24.42], [9.181, 8.983, 18.302], [2.611, 6.014, 24.466], [2.599, 3.2, 24.409], [6.11, 9.815, 22.938], [0.654, 2.917, 20.397], [9.607, 0.756, 24.468], [4.36, 0.43, 22.648], [6.115, 8.452, 24.418], [7.857, 3.112, 20.224], [5.181, 6.099, 17.963], [6.11, 4.565, 22.951], [3.787, 4.784, 18.83], [5.718, 0.534, 19.383], [2.522, 4.135, 20.853], [5.469, 4.748, 14.459], [6.102, 0.755, 24.466], [9.523, 4.229, 20.84], [8.333, 4.051, 18.315], [7.854, 1.902, 24.05], [1.343, 9.441, 17.983], [9.606, 9.815, 22.941], [1.397, 1.18, 19.814], [9.613, 6.008, 24.472], [4.364, 3.151, 22.462], [7.241, 8.062, 14.842], [4.362, 5.678, 22.658], [4.336, 7.996, 20.378], [5.575, 9.879, 17.654], [7.111, 1.775, 18.524], [8.918, 3.145, 15.811], [9.598, 3.199, 24.426], [7.852, 3.148, 22.465], [2.608, 9.819, 22.934], [0.511, 6.545, 18.432], [0.856, 5.676, 22.657], [4.511, 3.411, 20.364], [6.295, 9.457, 20.627], [10.324, 0.186, 19.098], [6.016, 1.909, 20.787], [9.506, 9.666, 20.771], [3.544, 7.414, 18.387], [7.228, 2.891, 16.855], [6.697, 7.059, 17.146], [0.854, 8.401, 22.457], [7.862, 7.155, 24.049], [3.306, 9.547, 17.707], [7.864, 8.4, 22.46], [0.367, 7.967, 13.753], [4.283, 2.027, 18.866], [10.054, 1.048, 17.313], [6.168, 4.412, 20.733], [3.04, 7.491, 13.786], [7.297, 7.885, 12.708], [5.405, 2.936, 15.379], [2.729, 6.948, 20.828], [7.382, 0.962, 15.926], [9.162, 6.672, 16.28], [9.46, 0.941, 15.368], [3.767, 2.831, 16.958], [9.472, 4.882, 11.763], [2.975, 4.967, 10.356], [8.121, 8.177, 20.182], [10.173, 9.127, 15.404], [4.114, 5.898, 15.749], [5.706, 10.148, 15.575], [10.058, 4.6, 17.212], [5.407, 6.617, 13.294]]}, "run_times": ["melt and quench of 2 cells with the learned potential PET-MAD, 64 runs (164 atoms): 2,056 to 6,137 s each on 4 vCPUs (AMD EPYC, Intel Xeon).", "r²SCAN relaxation, 128 runs (164 atoms): 102 to 1,683 s each on 16 vCPUs (AMD EPYC, Intel Xeon).", "HSE06 single point, 4 runs (164 atoms): 392 to 1,036 s each on 16 vCPUs (AMD EPYC, Intel Xeon)."]}